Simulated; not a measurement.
{"formula": "Co5Ir3", "space_group": "C2/c", "property": "electric field gradients and quadrupole couplings", "method": {"name": "r²SCAN", "program": "dft", "known_error": "These runs use the DFT code's usual PAW data, as the ground state did."}, "notes": ["The gradients are for atoms at rest. Vzz is the tensor's principal value of largest size. A coupling is the size of eQVzz/h, for the isotope's tabulated quadrupole moment Q (Stone, IAEA, INDC(NDS)-0833, 2021). A site's number counts its element's sites in the structure's order.", "Spin–orbit coupling is left out, which can move the gradients at and beside Ir. In our tests it moved some heavy elements' by next to nothing, and Bi's in Bi₂Se₃ by over half.", "The gradients are those of the magnetic state, whose order, uneven filling of the orbitals or slight distortion can give a site a gradient or an asymmetry that the structure's symmetry forbids. Where it makes a site's atoms differ, the largest is given. An NQR line leaves out the hyperfine field of that order, which would split it.", "The remaining notes are on the crystal's structure and ground state.", "r²SCAN puts the magnetic metals Cr, Fe and Co too low in energy beside many of their compounds, so one that has been made can seem unstable, most of all where that element is among its competing phases.", "r²SCAN can give a metal moments that are too large, or that the real one lacks, and can choose the wrong order."], "caution": "Some of these results are doubtful; see the notes after them.", "structure": {"cell": {"a": 9.819, "b": 9.059, "c": 4.908, "beta": 116.07}, "sites": [["Co", "4e", 0, 0.0421, 0.25], ["Co", "8f", 0.1269, 0.29, 0.4979], ["Co", "8f", 0.2471, 0.0426, 0.7382], ["Ir", "4e", 0, 0.5409, 0.25], ["Ir", "8f", 0.1256, 0.2034, 0.0057]], "relaxed_in": "r²SCAN", "starting_structure": "a calculated one from the Alexandria database"}, "values": {"sites": {"Co1": {"Vzz_1e21_V_per_m2": 0.6, "asymmetry": 0.49, "isotope": "59Co", "quadrupole_coupling_size_MHz": 6.08, "highest_NQR_line_MHz": 1.27}, "Co2": {"Vzz_1e21_V_per_m2": -0.9, "asymmetry": 0.56, "isotope": "59Co", "quadrupole_coupling_size_MHz": 9.11, "highest_NQR_line_MHz": 1.89}, "Co3": {"Vzz_1e21_V_per_m2": 0.74, "asymmetry": 0.62, "isotope": "59Co", "quadrupole_coupling_size_MHz": 7.48, "highest_NQR_line_MHz": 1.54}, "Ir1": {"Vzz_1e21_V_per_m2": -3.59, "asymmetry": 0.85, "Vzz_axis": "along c", "isotope": "191Ir", "quadrupole_coupling_size_MHz": 70.7, "highest_NQR_line_MHz": 39.4}, "Ir2": {"Vzz_1e21_V_per_m2": 2.48, "asymmetry": 0.87, "Vzz_axis": "at 70° to its shortest bond (to Co)", "isotope": "191Ir", "quadrupole_coupling_size_MHz": 48.9, "highest_NQR_line_MHz": 27.4}}}, "ground_state": {"method": "r²SCAN", "program": "dft", "energy_above_hull_meV_per_atom": 34, "magnetic_order": "ferromagnetic"}, "notes_on_the_results": {"notes": ["By Löwdin's projections in the DFT code, Ir1's d orbitals hold 8.00 electrons, and dxy + dx²−y² − (dxz + dyz)/2 − dz² is +0.13, with z along the axis of Vzz; Ir2's d orbitals hold 8.04 electrons, and dxy + dx²−y² − (dxz + dyz)/2 − dz² is +0.07, with z along the axis of Vzz. These counts move charge from anions to cations, so they compare only between sites with like neighbours, and to about 0.03 electron. A positive imbalance makes Vzz more positive, but uneven p orbitals, which aren't counted, often outweigh it.", "The gradient at Ir1 and Ir2 is less sure than the known error says.", "At Co1, Co2 and Co3, a coarser mesh of k-points may change the gradient by up to a quarter, or by 0.04 × 10²¹ V/m² where it is small.", "Where the asymmetry is near 1, Vzz's sign and axis say little."]}, "run_times": {"this_property": ["r²SCAN single point with electric field gradients (16 atoms, 1,008 k-points, spin-polarised): 2.5 min on 16 vCPUs (Intel Xeon).", "r²SCAN single point with electric field gradients on a coarser k-mesh as a check (16 atoms, 486 k-points, spin-polarised): 2.0 min on 16 vCPUs (Intel Xeon).", "r²SCAN single point (16 atoms, 486 k-points, spin-polarised): 2.4 min on 16 vCPUs (AMD EPYC).", "Together these used 1.8 vCPU-hours."]}}